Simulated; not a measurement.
{"material": "amorphous Ga₀.₇Zr₀.₃O₁.₄₁N₀.₁₆ on GaN", "family": "amorphous insulators on GaN and silicon carbide", "design": {"channel": "GaN", "host": "Ga", "guest": "Zr", "share": 0.3, "nitrogen": 0.1}, "what": "one cell of amorphous Ga₀.₇Zr₀.₃O₁.₄₁N₀.₁₆", "formula": "Ga31Zr13N7O62", "method": "Quenched from the melt with the learned potential PET-MAD, which also gave the vibrations, and relaxed with its cell in r²SCAN (our DFT code). The gap with vibrations is from one snapshot, so its difference from the gap at rest is noisy. A gap is at Γ. It passes over one filled level for every 20 anions, and up to as many empty ones that are spread over fewer than ten atoms. The optical permittivity is from r²SCAN in VASP.", "check_against_measurements": {"summary": "Barriers for holes were compared with 18 photoemission values from three groups, mostly of simple oxides on GaN. A change of insulator within one group's values was 0.63 eV off, against 1.03 eV for predicting no change, but among the metal oxides alone it was hardly better than predicting no change. Barriers for electrons failed the same check (1.6 eV off, no better than no change), and oxynitrides, the interface's own dipole and the other properties are unchecked.", "properties": {"barrier for holes": {"bar": "missed, with an error in a change of 0.63 eV, where 0.5 was allowed and predicting no change gives 1.03", "least_change_taken_as_resolved": "0.65 eV"}}, "failed": {"barrier for electrons": "an error in a change of 1.63 eV, against a bar of 0.50 and 1.60 for predicting no change"}}, "known_limit": "Against 12 measured cases on GaN and SiC, ten of this method's conduction edges were within about 0.8 eV, as often high as low. MgO's was about 3 eV too low, and that of an oxide of Al and Ti 1.5 eV too high. So a change in the barrier for electrons between insulators was no better than predicting none.", "caveats": ["By our own rule, a cell is partly crystallised if its cations' strongest Bragg peak is over half a perfect crystal's. Glassy ones have 0.15 to 0.4 of it, and some lie between.", "The hybrid's gaps of these glasses can miss those of real films by about 2 eV either way. Silica's is 9.9 eV against a measured 8.9 (Afanas'ev and Stesmans, 2000), and MgO's barriers on GaN are 2.3 eV for holes and 0.1 for electrons, against a measured 1.2 and 2.8 (Supardan and colleagues, 2019)."], "quench_ps": 14.4, "partly_crystallised": false, "density_g_cm3": 5.195, "optical_permittivity_zz": 4.046, "gap_ev": {"r2scan": 3.066, "hse06": 3.992, "dielectric_dependent_pbe0": 4.701, "dielectric_dependent_pbe0_with_vibrations": 4.416}, "cations": {"Ga": {"anions_around": 4.452, "median_bond_angstrom": 1.894}, "Zr": {"anions_around": 6.538, "median_bond_angstrom": 2.158}}, "largest_force_left_ev_angstrom": 0.023, "structure_from_learned_potential": {"lattice_angstrom": [[11.258, 0.0, 0.0], [0.0, 11.258, 0.0], [0.0, 0.0, 11.258]], "sites_fractional": [["Ga", 0.7466, 0.1559, 0.8173], ["O", 0.3536, 0.2577, 0.3926], ["O", 0.3456, 0.6914, 0.173], ["O", 0.7424, 0.6265, 0.6532], ["O", 0.9494, 0.1186, 0.3188], ["Ga", 0.1186, 0.2334, 0.0244], ["Ga", 0.6513, 0.1795, 0.0751], ["O", 0.2809, 0.2733, 0.0385], ["O", 0.4112, 0.2867, 0.8262], ["O", 0.1582, 0.8095, 0.1065], ["O", 0.8734, 0.2563, 0.7887], ["Ga", 0.0034, 0.3874, 0.5315], ["Zr", 0.6992, 0.4434, 0.6038], ["O", 0.5657, 0.6235, 0.1838], ["O", 0.5389, 0.7717, 0.4879], ["O", 0.8831, 0.5428, 0.8381], ["Zr", 0.3596, 0.7347, 0.4982], ["Zr", 0.0164, 0.1241, 0.7292], ["O", 0.553, 0.4922, 0.7158], ["Ga", 0.901, 0.0892, 0.1583], ["O", 0.6133, 0.8576, 0.2795], ["O", 0.7475, 0.2131, 0.4983], ["Ga", 0.2924, 0.9961, 0.6657], ["Ga", 0.0434, 0.0127, 0.4317], ["O", 0.5146, 0.3987, 0.2547], ["Zr", 0.6359, 0.4852, 0.0688], ["O", 0.152, 0.4022, 0.4528], ["O", 0.0206, 0.3759, 0.0016], ["O", 0.3015, 0.1122, 0.2298], ["O", 0.0185, 0.9293, 0.9135], ["O", 0.7706, 0.9733, 0.3809], ["Ga", 0.7785, 0.86, 0.2599], ["Ga", 0.7799, 0.6761, 0.8664], ["O", 0.4502, 0.4614, 0.0487], ["N", 0.8914, 0.788, 0.7626], ["N", 0.1533, 0.1426, 0.4331], ["Ga", 0.0624, 0.2487, 0.3348], ["Ga", 0.0682, 0.8327, 0.7735], ["O", 0.2964, 0.392, 0.6311], ["Zr", 0.8397, 0.9181, 0.9424], ["O", 0.3292, 0.1411, 0.5983], ["N", 0.5439, 0.335, 0.5477], ["O", 0.6865, 0.8452, 0.8849], ["Ga", 0.1103, 0.4558, 0.1314], ["Ga", 0.3433, 0.3928, 0.9441], ["O", 0.097, 0.2152, 0.8587], ["O", 0.4117, 0.5547, 0.4106], ["Ga", 0.2101, 0.8086, 0.2676], ["Ga", 0.4197, 0.5425, 0.201], ["Ga", 0.2427, 0.5293, 0.706], ["Zr", 0.4054, 0.0235, 0.109], ["O", 0.3452, 0.5208, 0.8357], ["Ga", 0.5345, 0.4373, 0.4129], ["N", 0.6136, 0.161, 0.725], ["O", 0.5196, 0.0617, 0.9577], ["Ga", 0.2455, 0.5197, 0.385], ["Ga", 0.5974, 0.1754, 0.5578], ["Ga", 0.633, 0.7433, 0.6207], ["O", 0.0623, 0.2654, 0.6276], ["Ga", 0.4957, 0.7737, 0.1992], ["O", 0.3103, 0.656, 0.6368], ["O", 0.3103, 0.9111, 0.5245], ["O", 0.0192, 0.5678, 0.2035], ["O", 0.5072, 0.1724, 0.1572], ["O", 0.1659, 0.7366, 0.8576], ["O", 0.2756, 0.4568, 0.2347], ["O", 0.5007, 0.8746, 0.0716], ["O", 0.6443, 0.5926, 0.9213], ["O", 0.3601, 0.9001, 0.2809], ["N", 0.6946, 0.5017, 0.4349], ["O", 0.8504, 0.9349, 0.1306], ["O", 0.8543, 0.0284, 0.7778], ["O", 0.6645, 0.3249, 0.0069], ["O", 0.1152, 0.3001, 0.1926], ["O", 0.0826, 0.5067, 0.7176], ["Ga", 0.0644, 0.7393, 0.4512], ["O", 0.7623, 0.0942, 0.9745], ["Zr", 0.2559, 0.6855, 0.9951], ["Zr", 0.98, 0.3912, 0.8296], ["Zr", 0.845, 0.5266, 0.3427], ["O", 0.5279, 0.7471, 0.7417], ["O", 0.2753, 0.0008, 0.9965], ["Zr", 0.5106, 0.8722, 0.887], ["Zr", 0.3663, 0.2843, 0.2166], ["O", 0.8565, 0.7334, 0.0048], ["O", 0.8824, 0.439, 0.6267], ["O", 0.0654, 0.7496, 0.6184], ["O", 0.4136, 0.9832, 0.772], ["O", 0.7924, 0.5108, 0.1618], ["O", 0.4192, 0.7197, 0.9293], ["O", 0.7016, 0.8893, 0.5897], ["Ga", 0.7881, 0.1383, 0.367], ["Ga", 0.1263, 0.953, 0.0313], ["O", 0.2082, 0.5165, 0.0145], ["O", 0.9371, 0.3617, 0.3808], ["Zr", 0.9372, 0.6251, 0.6649], ["N", 0.0702, 0.8731, 0.3523], ["Ga", 0.4498, 0.3634, 0.6829], ["O", 0.0467, 0.0935, 0.0842], ["Ga", 0.2333, 0.2657, 0.5367], ["Ga", 0.8958, 0.6453, 0.1309], ["Zr", 0.3333, 0.0663, 0.4058], ["Ga", 0.8476, 0.915, 0.6523], ["N", 0.2114, 0.6821, 0.3904], ["O", 0.1404, 0.9819, 0.7233], ["O", 0.8402, 0.7117, 0.2743], ["O", 0.5255, 0.0569, 0.4582], ["Ga", 0.6161, 0.9197, 0.4384], ["O", 0.7635, 0.1703, 0.2025], ["O", 0.9536, 0.0136, 0.5725], ["Ga", 0.4788, 0.1359, 0.817], ["Ga", 0.4976, 0.6051, 0.8247], ["O", 0.9528, 0.6099, 0.4746]]}, "structure_after_r2scan": {"lattice_angstrom": [[11.236, 0.144, 0.054], [0.144, 11.03, 0.148], [0.054, 0.148, 11.45]], "sites_fractional": [["Ga", 0.7309, 0.1623, 0.8148], ["O", 0.3722, 0.2424, 0.3827], ["O", 0.3234, 0.6907, 0.1644], ["O", 0.7421, 0.6217, 0.6432], ["O", 0.9643, 0.1189, 0.3305], ["Ga", 0.1273, 0.2255, 0.024], ["Ga", 0.6729, 0.197, 0.0848], ["O", 0.2943, 0.2555, 0.0375], ["O", 0.4064, 0.2958, 0.8234], ["O", 0.1452, 0.8061, 0.1006], ["O", 0.871, 0.2519, 0.8014], ["Ga", 0.9976, 0.3734, 0.5344], ["Zr", 0.6975, 0.4399, 0.6033], ["O", 0.5514, 0.6427, 0.1824], ["O", 0.5391, 0.7711, 0.4879], ["O", 0.8793, 0.5407, 0.8401], ["Zr", 0.3578, 0.7387, 0.4816], ["Zr", 0.0088, 0.1111, 0.7475], ["O", 0.5557, 0.4913, 0.719], ["Ga", 0.9215, 0.0855, 0.1763], ["O", 0.6138, 0.8688, 0.2773], ["O", 0.7479, 0.2199, 0.496], ["Ga", 0.2903, 0.9855, 0.6653], ["Ga", 0.0535, 0.0068, 0.4447], ["O", 0.526, 0.4037, 0.2497], ["Zr", 0.6334, 0.4976, 0.0784], ["O", 0.1519, 0.3835, 0.4537], ["O", 0.0207, 0.3674, 0.0098], ["O", 0.3237, 0.0939, 0.2229], ["O", 0.008, 0.9511, 0.8992], ["O", 0.7732, 0.9787, 0.3801], ["Ga", 0.7785, 0.867, 0.2599], ["Ga", 0.7835, 0.6813, 0.8741], ["O", 0.4477, 0.4651, 0.0505], ["N", 0.8864, 0.7833, 0.7622], ["N", 0.1701, 0.1337, 0.4441], ["Ga", 0.0821, 0.2492, 0.3442], ["Ga", 0.0607, 0.8253, 0.767], ["O", 0.2933, 0.4015, 0.6261], ["Zr", 0.8322, 0.9279, 0.9488], ["O", 0.3328, 0.1479, 0.6396], ["N", 0.5378, 0.3449, 0.5405], ["O", 0.6853, 0.849, 0.8977], ["Ga", 0.1112, 0.4471, 0.1328], ["Ga", 0.3456, 0.3941, 0.9452], ["O", 0.0982, 0.2132, 0.8611], ["O", 0.4134, 0.5588, 0.3962], ["Ga", 0.2015, 0.7906, 0.2617], ["Ga", 0.4137, 0.5509, 0.2046], ["Ga", 0.2402, 0.5402, 0.7063], ["Zr", 0.3956, 0.0618, 0.0598], ["O", 0.3419, 0.5323, 0.837], ["Ga", 0.5427, 0.4448, 0.4051], ["N", 0.6061, 0.1795, 0.7138], ["O", 0.5088, 0.0658, 0.9227], ["Ga", 0.2475, 0.5063, 0.3905], ["Ga", 0.5956, 0.182, 0.5488], ["Ga", 0.6288, 0.7419, 0.6201], ["O", 0.0628, 0.2524, 0.6342], ["Ga", 0.4826, 0.7967, 0.2053], ["O", 0.3116, 0.6618, 0.6268], ["O", 0.3065, 0.9156, 0.5235], ["O", 0.0216, 0.5631, 0.2025], ["O", 0.5197, 0.1815, 0.1382], ["O", 0.1586, 0.738, 0.8616], ["O", 0.2799, 0.4501, 0.2396], ["O", 0.475, 0.8959, 0.073], ["O", 0.6454, 0.5988, 0.9265], ["O", 0.3622, 0.8595, 0.3128], ["N", 0.6988, 0.5028, 0.4343], ["O", 0.8534, 0.9427, 0.1321], ["O", 0.8356, 0.0285, 0.7758], ["O", 0.6816, 0.3433, 0.013], ["O", 0.1281, 0.2896, 0.1965], ["O", 0.0816, 0.5033, 0.7253], ["Ga", 0.0601, 0.7329, 0.4525], ["O", 0.7475, 0.0992, 0.9715], ["Zr", 0.2557, 0.677, 0.992], ["Zr", 0.9794, 0.3861, 0.8393], ["Zr", 0.8484, 0.5264, 0.3444], ["O", 0.5368, 0.7468, 0.7488], ["O", 0.2601, 0.0064, 0.9695], ["Zr", 0.5083, 0.8724, 0.8877], ["Zr", 0.3817, 0.2836, 0.2173], ["O", 0.863, 0.738, 0.0065], ["O", 0.8811, 0.4285, 0.6319], ["O", 0.0596, 0.7427, 0.6181], ["O", 0.4195, 0.9657, 0.7564], ["O", 0.7892, 0.5204, 0.169], ["O", 0.4182, 0.7208, 0.9337], ["O", 0.7006, 0.8883, 0.5859], ["Ga", 0.8012, 0.1454, 0.3713], ["Ga", 0.1204, 0.9462, 0.016], ["O", 0.2094, 0.5011, 0.0129], ["O", 0.9399, 0.3561, 0.384], ["Zr", 0.9311, 0.6177, 0.6651], ["N", 0.0693, 0.8716, 0.3539], ["Ga", 0.4482, 0.3716, 0.6788], ["O", 0.0546, 0.0875, 0.0869], ["Ga", 0.225, 0.2553, 0.5642], ["Ga", 0.8983, 0.6493, 0.1347], ["Zr", 0.3428, 0.0576, 0.3952], ["Ga", 0.8413, 0.9156, 0.6539], ["N", 0.2033, 0.6682, 0.3921], ["O", 0.1386, 0.9733, 0.72], ["O", 0.8461, 0.7168, 0.2757], ["O", 0.5251, 0.0577, 0.4609], ["Ga", 0.6197, 0.9197, 0.4366], ["O", 0.7835, 0.1795, 0.2067], ["O", 0.9539, 0.0134, 0.5797], ["Ga", 0.458, 0.1367, 0.7797], ["Ga", 0.5004, 0.604, 0.829], ["O", 0.9495, 0.6038, 0.4772]]}, "run_times": ["r²SCAN and HSE06 on the channel's crystal in our DFT code (4 atoms): 11 s on 16 vCPUs (Intel Xeon).", "melt, quench and vibrations of the glass with PET-MAD, 6 runs (113 atoms): 1,336 to 2,490 s each on 4 vCPUs (AMD EPYC, Intel Xeon).", "r²SCAN relaxation of the glass in our DFT code, 6 runs (113 atoms): 384 to 1,225 s each on 16 vCPUs (Intel Xeon).", "levels of the glass in our DFT code, once with HSE06 and twice with dielectric-dependent PBE0, 6 runs (113 atoms): 429 to 1,126 s each on 16 vCPUs (Intel Xeon).", "melt and quench of the insulator on the channel with PET-MAD, 10 runs (295 atoms): 810 to 1,778 s each on 16 vCPUs (AMD EPYC, Intel Xeon).", "r²SCAN relaxation of the stack in our DFT code, 10 runs (385 atoms): 361 to 1,089 s each on 16 vCPUs (Intel Xeon)."]}